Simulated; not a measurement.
{"formula": "La3IrBiO", "space_group": "P2_1/m", "property": "plasma frequency and Fermi velocity", "method": {"name": "r²SCAN+rVV10", "program": "The DFT code and BoltzTraP2 26.3.1", "known_error": "In our tests on 28 metals, its plasma frequencies missed the measured ones by 13% in the median and were mostly too high, most of all in the magnets Fe and FeSn, at 1.7 and 2.6 times the measured."}, "notes": ["BoltzTraP2 interpolated the bands from 174 irreducible k-points. The sums over the Fermi surface are at 300 K, without spin–orbit coupling. The plasma frequency is Drude's, unscreened. All electrons are taken to have one mean free path λ, which isn't calculated. Correlations that make electrons heavier are left out."], "structure": {"cell": {"a": 8.994, "b": 4.284, "c": 9.397, "beta": 103.87}, "sites": [["La", "2e", 0.0648, 0.25, 0.3455], ["La", "2e", 0.3263, 0.25, 0.973], ["La", "2e", 0.6259, 0.25, 0.3516], ["Ir", "2e", 0.1584, 0.25, 0.654], ["Bi", "2e", 0.6801, 0.25, 0.7339], ["O", "2e", 0.5848, 0.25, 0.0927]], "relaxed_in": "r²SCAN+rVV10", "starting_structure": "a calculated one from the Alexandria database"}, "values": {"plasma_frequency_eV": 2.13, "rms_fermi_velocity_1e5_m_per_s": 2.86, "resistivity_times_mean_free_path_1e-16_ohm_m2": 34.4, "lowest_plasma_frequency_eV": 1.35, "highest_plasma_frequency_eV": 2.43, "resistivity_times_mean_free_path_along_best_axis_1e-16_ohm_m2": 25.6, "resistivity_times_mean_free_path_along_worst_axis_1e-16_ohm_m2": 68.0}, "ground_state": {"method": "r²SCAN+rVV10", "program": "dft", "energy_above_hull_meV_per_atom": 83, "magnetic_order": "none"}, "notes_on_the_results": {"notes": ["The plasma frequency is 2.43 eV along b, 2.42 at 4° from a and 1.35 at 4° from the normal to the ab plane, with a root mean square of 2.13. On their own k-mesh, these sums have 0.62 states per eV and atom at the Fermi level.", "The resistivity times λ is 25.6 × 10⁻¹⁶ Ω m² along b, 29.8 at 6° from a and 68.0 at 6° from the normal to the ab plane, with a harmonic mean of 34.4."]}, "run_times": {"this_property": ["r²SCAN+rVV10 single point with band energies, 3 runs (12 atoms, 144 k-points): from 20 s (bands at 64 k-points) to 33 s (bands at 320 k-points) on 16 vCPUs (AMD EPYC), summing to 75 s.", "BoltzTraP2, band interpolation and Boltzmann transport, 2 runs (12 atoms, 5 bands): 2 s (64 irreducible k-points) and 2 s (174 irreducible k-points) on 4 vCPUs (AMD EPYC).", "Together these used 20 vCPU-minutes."]}}